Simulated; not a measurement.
{"series": "C on the Si site of amorphous SiO₂ in a stack of SiO₂ on the polar faces of 4H-SiC, by its depth at interface 2, the C face, (000-1), of 4H-SiC under SiO₂", "what_changes": "its depth, and with it the local bonds and strain, and the potential of any built-in field, which in a glass is an accident of this small cell", "about": "These values are gathered from the members' own records, and the series may have further members that aren't given here. A pair of members is compared in the methods that have both. The methods disagree on it if two put it in opposite orders, each by more than any stated margin, and it's otherwise too close to tell if one is within that margin. Signs are counted likewise. A percentage is null where the mean size is within the margin. Agreement between methods doesn't show that they're right.", "quantities": [{"quantity": "the level +1/0, in eV over the valence edge of 4H-SiC", "methods_and_checks": ["Plane-wave PAW DFT, with waves that fade out about a cutoff of 510 eV and end at 561, the one k-point (¼, ¼, ¼) and 0.01 eV of Gaussian smearing. The meta-GGA r²SCAN and the screened hybrid HSE06 each relaxed all the atoms, at a fixed lattice. Each cell is a periodic stack of 200 to 350 atoms or so, and a charge's images are corrected for in a model of layered dielectrics. Each charge has the lowest form that a search found near that site with the charge kept at the defect. Where a level lies outside the stack's gap, one of its charges is only metastable, and may lie several eV over a form that gives its carrier to the bands. A layer's band edges are calculated apart, in the same functional on a k-mesh, and lined up by the potential at its inner atoms. They are the bulk material's, and lack a thin layer's confinement, though a monolayer's are those of the lone sheet. A crystal's have r²SCAN's shift from spin–orbit coupling, which nothing else has, and a glass's lie in the tails of its bands. Against 10 measured levels of dangling bonds at Si and SiC under SiO₂, HSE06 was 0.58 eV off on average (28% of the gap). That failed our check, as it did no better between like cases than predicting no change. On Si its +1/0 levels were on average 0.31 eV too low (28%), and its 0/−1 levels 0.13 eV too high (12%). On SiC those of a C adatom over a second-layer C, which may not be the measured centre, were 2.01 eV too high (62%). On the hollow site, which was tried afterwards, its +1/0 level was 0.43 eV too low (13%), and its 0/−1 level 0.92 eV too high (28%). Against 46 measured levels of main-group defects in bulk crystals, placed in the middle of such stacks' channels, HSE06 gave a value for 43, and was 0.13 eV off on average (7% of the gap). That missed our marks, but beat predicting no change between like cases. Against 24 measured levels of transition metals placed likewise, HSE06 was 0.18 eV off on average (13% of the gap). That passed our check. Against 9 measured levels in insulators, which are less surely assigned, HSE06 gave a value for 7, and was 0.54 eV off on average (8% of the insulator's calculated gap), mostly too low. That missed our marks, but beat predicting no change between like cases. Against 36 measured valence offsets at insulators, HSE06 was 0.73 eV off on average (36% of their size), mostly too low. That missed our marks, but beat predicting no change between like cases. HSE06's isotropic hyperfine couplings were a median of 22% from 9 measured ones. That missed our marks, but beat predicting no change between like cases."], "members": [{"member": "5.2 Å into the amorphous SiO₂ from interface 2, the C face, (000-1), of 4H-SiC under SiO₂ (at Si202, which was bonded to four O)", "HSE06": -0.28, "HISS": 0.06, "TASK": -0.77, "r²SCAN": -0.52}, {"member": "2.3 Å into the amorphous SiO₂ from interface 2, the C face, (000-1), of 4H-SiC under SiO₂ (at Si210, which was bonded to four O)", "note": "In HSE06 these atoms have left their sites in the clean stack, by up to 1.7 Å: in charge 0, Si197; in charge −1 and −2, C283 and O252. The energies and levels of such a charge include that rearrangement. In HSE06's charge −1 and −2 one of the interface's own C–O bonds has broken (C6–O258), which takes up to two electrons. A level that breaks it may be the stack's own, and not the defect's. A cell of twice the area moves HSE06's energy of charge −1 by +0.30 eV and −2 by +0.30 eV, so the values aren't converged to better than that.", "HSE06": -0.11, "HISS": 0.05, "TASK": 0.17, "r²SCAN": -0.4}, {"member": "1.3 Å into the amorphous SiO₂ from interface 2, the C face, (000-1), of 4H-SiC under SiO₂ (at Si214, which was bonded to four O)", "note": "In HSE06 these two charges are never the lowest together. In HSE06 these atoms have left their sites in the clean stack, by up to 2.3 Å: in charge −2, O256. The energies and levels of such a charge include that rearrangement. In HSE06's charge −1 and −2 one of the interface's own C–O bonds has broken (C3–O256), which takes up to two electrons. A level that breaks it may be the stack's own, and not the defect's.", "HSE06": -0.1, "HISS": 0.11, "TASK": -0.07, "r²SCAN": -0.15}], "agreement": {"margin": 0.05, "HISS against HSE06": {"on_each_member's_sign": {"agree": 0, "disagree": 2, "too_close_to_tell": 1}, "on_each_pair's_order": {"agree": 0, "disagree": 0, "too_close_to_tell": 3}, "mean_difference": 0.237, "mean_absolute_difference_as_percent_of_the_mean_size": 144.9, "mean_absolute_difference_in_changes_between_members_as_percent_of_their_mean_size": 100.0}, "TASK against HSE06": {"on_each_member's_sign": {"agree": 2, "disagree": 1}, "on_each_pair's_order": {"agree": 2, "disagree": 0, "too_close_to_tell": 1}, "mean_difference": -0.06, "mean_absolute_difference_as_percent_of_the_mean_size": 163.3, "mean_absolute_difference_in_changes_between_members_as_percent_of_their_mean_size": 427.8}, "r²SCAN against HSE06": {"on_each_member's_sign": {"agree": 3, "disagree": 0}, "on_each_pair's_order": {"agree": 2, "disagree": 0, "too_close_to_tell": 1}, "mean_difference": -0.193, "mean_absolute_difference_as_percent_of_the_mean_size": 118.4, "mean_absolute_difference_in_changes_between_members_as_percent_of_their_mean_size": 133.3}}}, {"quantity": "the level 0/−1, in eV over the valence edge of 4H-SiC", "methods_and_checks": ["Plane-wave PAW DFT, with waves that fade out about a cutoff of 510 eV and end at 561, the one k-point (¼, ¼, ¼) and 0.01 eV of Gaussian smearing. The meta-GGA r²SCAN and the screened hybrid HSE06 each relaxed all the atoms, at a fixed lattice. Each cell is a periodic stack of 200 to 350 atoms or so, and a charge's images are corrected for in a model of layered dielectrics. Each charge has the lowest form that a search found near that site with the charge kept at the defect. Where a level lies outside the stack's gap, one of its charges is only metastable, and may lie several eV over a form that gives its carrier to the bands. A layer's band edges are calculated apart, in the same functional on a k-mesh, and lined up by the potential at its inner atoms. They are the bulk material's, and lack a thin layer's confinement, though a monolayer's are those of the lone sheet. A crystal's have r²SCAN's shift from spin–orbit coupling, which nothing else has, and a glass's lie in the tails of its bands. Against 10 measured levels of dangling bonds at Si and SiC under SiO₂, HSE06 was 0.58 eV off on average (28% of the gap). That failed our check, as it did no better between like cases than predicting no change. On Si its +1/0 levels were on average 0.31 eV too low (28%), and its 0/−1 levels 0.13 eV too high (12%). On SiC those of a C adatom over a second-layer C, which may not be the measured centre, were 2.01 eV too high (62%). On the hollow site, which was tried afterwards, its +1/0 level was 0.43 eV too low (13%), and its 0/−1 level 0.92 eV too high (28%). Against 46 measured levels of main-group defects in bulk crystals, placed in the middle of such stacks' channels, HSE06 gave a value for 43, and was 0.13 eV off on average (7% of the gap). That missed our marks, but beat predicting no change between like cases. Against 24 measured levels of transition metals placed likewise, HSE06 was 0.18 eV off on average (13% of the gap). That passed our check. Against 9 measured levels in insulators, which are less surely assigned, HSE06 gave a value for 7, and was 0.54 eV off on average (8% of the insulator's calculated gap), mostly too low. That missed our marks, but beat predicting no change between like cases. Against 36 measured valence offsets at insulators, HSE06 was 0.73 eV off on average (36% of their size), mostly too low. That missed our marks, but beat predicting no change between like cases. HSE06's isotropic hyperfine couplings were a median of 22% from 9 measured ones. That missed our marks, but beat predicting no change between like cases."], "members": [{"member": "5.2 Å into the amorphous SiO₂ from interface 2, the C face, (000-1), of 4H-SiC under SiO₂ (at Si202, which was bonded to four O)", "note": "In HSE06 these two charges are never the lowest together.", "HSE06": 5.49, "HISS": 6.0, "TASK": 4.72, "r²SCAN": 4.69}, {"member": "2.3 Å into the amorphous SiO₂ from interface 2, the C face, (000-1), of 4H-SiC under SiO₂ (at Si210, which was bonded to four O)", "note": "In HSE06 these two charges are never the lowest together. In HSE06 these atoms have left their sites in the clean stack, by up to 1.7 Å: in charge 0, Si197; in charge −1 and −2, C283 and O252. The energies and levels of such a charge include that rearrangement. In HSE06's charge −1 and −2 one of the interface's own C–O bonds has broken (C6–O258), which takes up to two electrons. A level that breaks it may be the stack's own, and not the defect's. A cell of twice the area moves HSE06's energy of charge −1 by +0.30 eV and −2 by +0.30 eV, so the values aren't converged to better than that.", "HSE06": 2.96, "HISS": 3.3, "TASK": 1.5, "r²SCAN": 2.25}, {"member": "1.3 Å into the amorphous SiO₂ from interface 2, the C face, (000-1), of 4H-SiC under SiO₂ (at Si214, which was bonded to four O)", "note": "In HSE06 these two charges are never the lowest together. In HSE06 these atoms have left their sites in the clean stack, by up to 2.3 Å: in charge −2, O256. The energies and levels of such a charge include that rearrangement. In HSE06's charge −1 and −2 one of the interface's own C–O bonds has broken (C3–O256), which takes up to two electrons. A level that breaks it may be the stack's own, and not the defect's.", "HSE06": 2.64, "HISS": 2.95, "TASK": 1.54, "r²SCAN": 1.9}, {"member": "0.9 Å into the amorphous SiO₂ from interface 2, the C face, (000-1), of 4H-SiC under SiO₂ (at Si206, which was bonded to three O and one C)", "note": "In HSE06 these two charges are never the lowest together.", "HSE06": 5.1, "HISS": 5.57, "TASK": 4.62, "r²SCAN": 4.48}], "agreement": {"margin": 0.05, "HISS against HSE06": {"on_each_member's_sign": {"agree": 4, "disagree": 0}, "on_each_pair's_order": {"agree": 6, "disagree": 0}, "mean_difference": 0.408, "mean_absolute_difference_as_percent_of_the_mean_size": 10.1, "mean_absolute_difference_in_changes_between_members_as_percent_of_their_mean_size": 6.8}, "TASK against HSE06": {"on_each_member's_sign": {"agree": 4, "disagree": 0}, "on_each_pair's_order": {"agree": 5, "disagree": 0, "too_close_to_tell": 1}, "mean_difference": -0.953, "mean_absolute_difference_as_percent_of_the_mean_size": 23.5, "mean_absolute_difference_in_changes_between_members_as_percent_of_their_mean_size": 30.6}, "r²SCAN against HSE06": {"on_each_member's_sign": {"agree": 4, "disagree": 0}, "on_each_pair's_order": {"agree": 6, "disagree": 0}, "mean_difference": -0.717, "mean_absolute_difference_as_percent_of_the_mean_size": 17.7, "mean_absolute_difference_in_changes_between_members_as_percent_of_their_mean_size": 5.3}}}, {"quantity": "the level 0/−2, in eV over the valence edge of 4H-SiC", "methods_and_checks": ["Plane-wave PAW DFT, with waves that fade out about a cutoff of 510 eV and end at 561, the one k-point (¼, ¼, ¼) and 0.01 eV of Gaussian smearing. The meta-GGA r²SCAN and the screened hybrid HSE06 each relaxed all the atoms, at a fixed lattice. Each cell is a periodic stack of 200 to 350 atoms or so, and a charge's images are corrected for in a model of layered dielectrics. Each charge has the lowest form that a search found near that site with the charge kept at the defect. Where a level lies outside the stack's gap, one of its charges is only metastable, and may lie several eV over a form that gives its carrier to the bands. A layer's band edges are calculated apart, in the same functional on a k-mesh, and lined up by the potential at its inner atoms. They are the bulk material's, and lack a thin layer's confinement, though a monolayer's are those of the lone sheet. A crystal's have r²SCAN's shift from spin–orbit coupling, which nothing else has, and a glass's lie in the tails of its bands. Against 10 measured levels of dangling bonds at Si and SiC under SiO₂, HSE06 was 0.58 eV off on average (28% of the gap). That failed our check, as it did no better between like cases than predicting no change. On Si its +1/0 levels were on average 0.31 eV too low (28%), and its 0/−1 levels 0.13 eV too high (12%). On SiC those of a C adatom over a second-layer C, which may not be the measured centre, were 2.01 eV too high (62%). On the hollow site, which was tried afterwards, its +1/0 level was 0.43 eV too low (13%), and its 0/−1 level 0.92 eV too high (28%). Against 46 measured levels of main-group defects in bulk crystals, placed in the middle of such stacks' channels, HSE06 gave a value for 43, and was 0.13 eV off on average (7% of the gap). That missed our marks, but beat predicting no change between like cases. Against 24 measured levels of transition metals placed likewise, HSE06 was 0.18 eV off on average (13% of the gap). That passed our check. Against 9 measured levels in insulators, which are less surely assigned, HSE06 gave a value for 7, and was 0.54 eV off on average (8% of the insulator's calculated gap), mostly too low. That missed our marks, but beat predicting no change between like cases. Against 36 measured valence offsets at insulators, HSE06 was 0.73 eV off on average (36% of their size), mostly too low. That missed our marks, but beat predicting no change between like cases. HSE06's isotropic hyperfine couplings were a median of 22% from 9 measured ones. That missed our marks, but beat predicting no change between like cases."], "members": [{"member": "5.2 Å into the amorphous SiO₂ from interface 2, the C face, (000-1), of 4H-SiC under SiO₂ (at Si202, which was bonded to four O)", "HSE06": 4.26, "HISS": 4.67, "TASK": 3.66, "r²SCAN": 3.57}, {"member": "2.3 Å into the amorphous SiO₂ from interface 2, the C face, (000-1), of 4H-SiC under SiO₂ (at Si210, which was bonded to four O)", "note": "In HSE06 these atoms have left their sites in the clean stack, by up to 1.7 Å: in charge 0, Si197; in charge −1 and −2, C283 and O252. The energies and levels of such a charge include that rearrangement. In HSE06's charge −1 and −2 one of the interface's own C–O bonds has broken (C6–O258), which takes up to two electrons. A level that breaks it may be the stack's own, and not the defect's. A cell of twice the area moves HSE06's energy of charge −1 by +0.30 eV and −2 by +0.30 eV, so the values aren't converged to better than that.", "HSE06": 2.72, "HISS": 3.12, "TASK": 1.83, "r²SCAN": 2.19}, {"member": "1.3 Å into the amorphous SiO₂ from interface 2, the C face, (000-1), of 4H-SiC under SiO₂ (at Si214, which was bonded to four O)", "note": "In HSE06 these atoms have left their sites in the clean stack, by up to 2.3 Å: in charge −2, O256. The energies and levels of such a charge include that rearrangement. In HSE06's charge −1 and −2 one of the interface's own C–O bonds has broken (C3–O256), which takes up to two electrons. A level that breaks it may be the stack's own, and not the defect's.", "HSE06": 2.52, "HISS": 2.88, "TASK": 1.87, "r²SCAN": 1.96}, {"member": "0.9 Å into the amorphous SiO₂ from interface 2, the C face, (000-1), of 4H-SiC under SiO₂ (at Si206, which was bonded to three O and one C)", "HSE06": 4.47, "HISS": 4.95, "TASK": 4.06, "r²SCAN": 3.95}], "agreement": {"margin": 0.05, "HISS against HSE06": {"on_each_member's_sign": {"agree": 4, "disagree": 0}, "on_each_pair's_order": {"agree": 6, "disagree": 0}, "mean_difference": 0.413, "mean_absolute_difference_as_percent_of_the_mean_size": 11.8, "mean_absolute_difference_in_changes_between_members_as_percent_of_their_mean_size": 5.0}, "TASK against HSE06": {"on_each_member's_sign": {"agree": 4, "disagree": 0}, "on_each_pair's_order": {"agree": 5, "disagree": 0, "too_close_to_tell": 1}, "mean_difference": -0.637, "mean_absolute_difference_as_percent_of_the_mean_size": 18.3, "mean_absolute_difference_in_changes_between_members_as_percent_of_their_mean_size": 20.2}, "r²SCAN against HSE06": {"on_each_member's_sign": {"agree": 4, "disagree": 0}, "on_each_pair's_order": {"agree": 6, "disagree": 0}, "mean_difference": -0.575, "mean_absolute_difference_as_percent_of_the_mean_size": 16.5, "mean_absolute_difference_in_changes_between_members_as_percent_of_their_mean_size": 7.3}}}, {"quantity": "the level −1/−2, in eV over the valence edge of 4H-SiC", "methods_and_checks": ["Plane-wave PAW DFT, with waves that fade out about a cutoff of 510 eV and end at 561, the one k-point (¼, ¼, ¼) and 0.01 eV of Gaussian smearing. The meta-GGA r²SCAN and the screened hybrid HSE06 each relaxed all the atoms, at a fixed lattice. Each cell is a periodic stack of 200 to 350 atoms or so, and a charge's images are corrected for in a model of layered dielectrics. Each charge has the lowest form that a search found near that site with the charge kept at the defect. Where a level lies outside the stack's gap, one of its charges is only metastable, and may lie several eV over a form that gives its carrier to the bands. A layer's band edges are calculated apart, in the same functional on a k-mesh, and lined up by the potential at its inner atoms. They are the bulk material's, and lack a thin layer's confinement, though a monolayer's are those of the lone sheet. A crystal's have r²SCAN's shift from spin–orbit coupling, which nothing else has, and a glass's lie in the tails of its bands. Against 10 measured levels of dangling bonds at Si and SiC under SiO₂, HSE06 was 0.58 eV off on average (28% of the gap). That failed our check, as it did no better between like cases than predicting no change. On Si its +1/0 levels were on average 0.31 eV too low (28%), and its 0/−1 levels 0.13 eV too high (12%). On SiC those of a C adatom over a second-layer C, which may not be the measured centre, were 2.01 eV too high (62%). On the hollow site, which was tried afterwards, its +1/0 level was 0.43 eV too low (13%), and its 0/−1 level 0.92 eV too high (28%). Against 46 measured levels of main-group defects in bulk crystals, placed in the middle of such stacks' channels, HSE06 gave a value for 43, and was 0.13 eV off on average (7% of the gap). That missed our marks, but beat predicting no change between like cases. Against 24 measured levels of transition metals placed likewise, HSE06 was 0.18 eV off on average (13% of the gap). That passed our check. Against 9 measured levels in insulators, which are less surely assigned, HSE06 gave a value for 7, and was 0.54 eV off on average (8% of the insulator's calculated gap), mostly too low. That missed our marks, but beat predicting no change between like cases. Against 36 measured valence offsets at insulators, HSE06 was 0.73 eV off on average (36% of their size), mostly too low. That missed our marks, but beat predicting no change between like cases. HSE06's isotropic hyperfine couplings were a median of 22% from 9 measured ones. That missed our marks, but beat predicting no change between like cases."], "members": [{"member": "5.2 Å into the amorphous SiO₂ from interface 2, the C face, (000-1), of 4H-SiC under SiO₂ (at Si202, which was bonded to four O)", "note": "In HSE06 these two charges are never the lowest together.", "HSE06": 3.03, "HISS": 3.34, "TASK": 2.61, "r²SCAN": 2.44}, {"member": "2.3 Å into the amorphous SiO₂ from interface 2, the C face, (000-1), of 4H-SiC under SiO₂ (at Si210, which was bonded to four O)", "note": "In HSE06 these two charges are never the lowest together. In HSE06 these atoms have left their sites in the clean stack, by up to 1.7 Å: in charge 0, Si197; in charge −1 and −2, C283 and O252. The energies and levels of such a charge include that rearrangement. In HSE06's charge −1 and −2 one of the interface's own C–O bonds has broken (C6–O258), which takes up to two electrons. A level that breaks it may be the stack's own, and not the defect's. A cell of twice the area moves HSE06's energy of charge −1 by +0.30 eV and −2 by +0.30 eV, so the values aren't converged to better than that.", "HSE06": 2.49, "HISS": 2.94, "TASK": 2.16, "r²SCAN": 2.12}, {"member": "1.3 Å into the amorphous SiO₂ from interface 2, the C face, (000-1), of 4H-SiC under SiO₂ (at Si214, which was bonded to four O)", "note": "In HSE06 these two charges are never the lowest together. In HSE06 these atoms have left their sites in the clean stack, by up to 2.3 Å: in charge −2, O256. The energies and levels of such a charge include that rearrangement. In HSE06's charge −1 and −2 one of the interface's own C–O bonds has broken (C3–O256), which takes up to two electrons. A level that breaks it may be the stack's own, and not the defect's.", "HSE06": 2.41, "HISS": 2.82, "TASK": 2.2, "r²SCAN": 2.01}, {"member": "0.9 Å into the amorphous SiO₂ from interface 2, the C face, (000-1), of 4H-SiC under SiO₂ (at Si206, which was bonded to three O and one C)", "note": "In HSE06 these two charges are never the lowest together.", "HSE06": 3.84, "HISS": 4.32, "TASK": 3.5, "r²SCAN": 3.42}], "agreement": {"margin": 0.05, "HISS against HSE06": {"on_each_member's_sign": {"agree": 4, "disagree": 0}, "on_each_pair's_order": {"agree": 6, "disagree": 0}, "mean_difference": 0.412, "mean_absolute_difference_as_percent_of_the_mean_size": 14.0, "mean_absolute_difference_in_changes_between_members_as_percent_of_their_mean_size": 11.4}, "TASK against HSE06": {"on_each_member's_sign": {"agree": 4, "disagree": 0}, "on_each_pair's_order": {"agree": 5, "disagree": 0, "too_close_to_tell": 1}, "mean_difference": -0.325, "mean_absolute_difference_as_percent_of_the_mean_size": 11.0, "mean_absolute_difference_in_changes_between_members_as_percent_of_their_mean_size": 13.3}, "r²SCAN against HSE06": {"on_each_member's_sign": {"agree": 4, "disagree": 0}, "on_each_pair's_order": {"agree": 6, "disagree": 0}, "mean_difference": -0.445, "mean_absolute_difference_as_percent_of_the_mean_size": 15.1, "mean_absolute_difference_in_changes_between_members_as_percent_of_their_mean_size": 14.1}}}, {"quantity": "the formation energy of charge +1, in eV, with atoms exchanged with their elements and the Fermi level at the valence edge of 4H-SiC", "methods_and_checks": ["Plane-wave PAW DFT, with waves that fade out about a cutoff of 510 eV and end at 561, the one k-point (¼, ¼, ¼) and 0.01 eV of Gaussian smearing. The meta-GGA r²SCAN and the screened hybrid HSE06 each relaxed all the atoms, at a fixed lattice. Each cell is a periodic stack of 200 to 350 atoms or so, and a charge's images are corrected for in a model of layered dielectrics. Each charge has the lowest form that a search found near that site with the charge kept at the defect. Where a level lies outside the stack's gap, one of its charges is only metastable, and may lie several eV over a form that gives its carrier to the bands. A layer's band edges are calculated apart, in the same functional on a k-mesh, and lined up by the potential at its inner atoms. They are the bulk material's, and lack a thin layer's confinement, though a monolayer's are those of the lone sheet. A crystal's have r²SCAN's shift from spin–orbit coupling, which nothing else has, and a glass's lie in the tails of its bands. Against 10 measured levels of dangling bonds at Si and SiC under SiO₂, HSE06 was 0.58 eV off on average (28% of the gap). That failed our check, as it did no better between like cases than predicting no change. On Si its +1/0 levels were on average 0.31 eV too low (28%), and its 0/−1 levels 0.13 eV too high (12%). On SiC those of a C adatom over a second-layer C, which may not be the measured centre, were 2.01 eV too high (62%). On the hollow site, which was tried afterwards, its +1/0 level was 0.43 eV too low (13%), and its 0/−1 level 0.92 eV too high (28%). Against 46 measured levels of main-group defects in bulk crystals, placed in the middle of such stacks' channels, HSE06 gave a value for 43, and was 0.13 eV off on average (7% of the gap). That missed our marks, but beat predicting no change between like cases. Against 24 measured levels of transition metals placed likewise, HSE06 was 0.18 eV off on average (13% of the gap). That passed our check. Against 9 measured levels in insulators, which are less surely assigned, HSE06 gave a value for 7, and was 0.54 eV off on average (8% of the insulator's calculated gap), mostly too low. That missed our marks, but beat predicting no change between like cases. Against 36 measured valence offsets at insulators, HSE06 was 0.73 eV off on average (36% of their size), mostly too low. That missed our marks, but beat predicting no change between like cases. HSE06's isotropic hyperfine couplings were a median of 22% from 9 measured ones. That missed our marks, but beat predicting no change between like cases."], "members": [{"member": "5.2 Å into the amorphous SiO₂ from interface 2, the C face, (000-1), of 4H-SiC under SiO₂ (at Si202, which was bonded to four O)", "HSE06": 7.82, "HISS": 8.03, "r²SCAN": 8.32}, {"member": "2.3 Å into the amorphous SiO₂ from interface 2, the C face, (000-1), of 4H-SiC under SiO₂ (at Si210, which was bonded to four O)", "note": "In HSE06 these atoms have left their sites in the clean stack, by up to 1.7 Å: in charge 0, Si197; in charge −1 and −2, C283 and O252. The energies and levels of such a charge include that rearrangement. In HSE06's charge −1 and −2 one of the interface's own C–O bonds has broken (C6–O258), which takes up to two electrons. A level that breaks it may be the stack's own, and not the defect's. A cell of twice the area moves HSE06's energy of charge −1 by +0.30 eV and −2 by +0.30 eV, so the values aren't converged to better than that.", "HSE06": 7.41, "HISS": 7.6, "r²SCAN": 8.0}, {"member": "1.3 Å into the amorphous SiO₂ from interface 2, the C face, (000-1), of 4H-SiC under SiO₂ (at Si214, which was bonded to four O)", "note": "In HSE06 these atoms have left their sites in the clean stack, by up to 2.3 Å: in charge −2, O256. The energies and levels of such a charge include that rearrangement. In HSE06's charge −1 and −2 one of the interface's own C–O bonds has broken (C3–O256), which takes up to two electrons. A level that breaks it may be the stack's own, and not the defect's.", "HSE06": 6.4, "HISS": 6.61, "r²SCAN": 6.72}], "agreement": {"margin": 0.05, "all methods": {"on_each_member's_sign": {"agree": 3, "disagree": 0}, "on_each_pair's_order": {"agree": 3, "disagree": 0}}, "HISS against HSE06": {"on_each_member's_sign": {"agree": 3, "disagree": 0}, "on_each_pair's_order": {"agree": 3, "disagree": 0}, "mean_difference": 0.203, "mean_absolute_difference_as_percent_of_the_mean_size": 2.8, "mean_absolute_difference_in_changes_between_members_as_percent_of_their_mean_size": 1.4}, "r²SCAN against HSE06": {"on_each_member's_sign": {"agree": 3, "disagree": 0}, "on_each_pair's_order": {"agree": 3, "disagree": 0}, "mean_difference": 0.47, "mean_absolute_difference_as_percent_of_the_mean_size": 6.5, "mean_absolute_difference_in_changes_between_members_as_percent_of_their_mean_size": 19.0}}}, {"quantity": "the formation energy of charge 0, in eV, with atoms exchanged with their elements", "methods_and_checks": ["Plane-wave PAW DFT, with waves that fade out about a cutoff of 510 eV and end at 561, the one k-point (¼, ¼, ¼) and 0.01 eV of Gaussian smearing. The meta-GGA r²SCAN and the screened hybrid HSE06 each relaxed all the atoms, at a fixed lattice. Each cell is a periodic stack of 200 to 350 atoms or so, and a charge's images are corrected for in a model of layered dielectrics. Each charge has the lowest form that a search found near that site with the charge kept at the defect. Where a level lies outside the stack's gap, one of its charges is only metastable, and may lie several eV over a form that gives its carrier to the bands. A layer's band edges are calculated apart, in the same functional on a k-mesh, and lined up by the potential at its inner atoms. They are the bulk material's, and lack a thin layer's confinement, though a monolayer's are those of the lone sheet. A crystal's have r²SCAN's shift from spin–orbit coupling, which nothing else has, and a glass's lie in the tails of its bands. Against 10 measured levels of dangling bonds at Si and SiC under SiO₂, HSE06 was 0.58 eV off on average (28% of the gap). That failed our check, as it did no better between like cases than predicting no change. On Si its +1/0 levels were on average 0.31 eV too low (28%), and its 0/−1 levels 0.13 eV too high (12%). On SiC those of a C adatom over a second-layer C, which may not be the measured centre, were 2.01 eV too high (62%). On the hollow site, which was tried afterwards, its +1/0 level was 0.43 eV too low (13%), and its 0/−1 level 0.92 eV too high (28%). Against 46 measured levels of main-group defects in bulk crystals, placed in the middle of such stacks' channels, HSE06 gave a value for 43, and was 0.13 eV off on average (7% of the gap). That missed our marks, but beat predicting no change between like cases. Against 24 measured levels of transition metals placed likewise, HSE06 was 0.18 eV off on average (13% of the gap). That passed our check. Against 9 measured levels in insulators, which are less surely assigned, HSE06 gave a value for 7, and was 0.54 eV off on average (8% of the insulator's calculated gap), mostly too low. That missed our marks, but beat predicting no change between like cases. Against 36 measured valence offsets at insulators, HSE06 was 0.73 eV off on average (36% of their size), mostly too low. That missed our marks, but beat predicting no change between like cases. HSE06's isotropic hyperfine couplings were a median of 22% from 9 measured ones. That missed our marks, but beat predicting no change between like cases."], "members": [{"member": "5.2 Å into the amorphous SiO₂ from interface 2, the C face, (000-1), of 4H-SiC under SiO₂ (at Si202, which was bonded to four O)", "HSE06": 7.54, "HISS": 8.09, "r²SCAN": 7.8}, {"member": "2.3 Å into the amorphous SiO₂ from interface 2, the C face, (000-1), of 4H-SiC under SiO₂ (at Si210, which was bonded to four O)", "note": "In HSE06 these atoms have left their sites in the clean stack, by up to 1.7 Å: in charge 0, Si197; in charge −1 and −2, C283 and O252. The energies and levels of such a charge include that rearrangement. In HSE06's charge −1 and −2 one of the interface's own C–O bonds has broken (C6–O258), which takes up to two electrons. A level that breaks it may be the stack's own, and not the defect's. A cell of twice the area moves HSE06's energy of charge −1 by +0.30 eV and −2 by +0.30 eV, so the values aren't converged to better than that.", "HSE06": 7.3, "HISS": 7.66, "r²SCAN": 7.6}, {"member": "1.3 Å into the amorphous SiO₂ from interface 2, the C face, (000-1), of 4H-SiC under SiO₂ (at Si214, which was bonded to four O)", "note": "In HSE06 these atoms have left their sites in the clean stack, by up to 2.3 Å: in charge −2, O256. The energies and levels of such a charge include that rearrangement. In HSE06's charge −1 and −2 one of the interface's own C–O bonds has broken (C3–O256), which takes up to two electrons. A level that breaks it may be the stack's own, and not the defect's.", "HSE06": 6.3, "HISS": 6.73, "r²SCAN": 6.57}, {"member": "0.9 Å into the amorphous SiO₂ from interface 2, the C face, (000-1), of 4H-SiC under SiO₂ (at Si206, which was bonded to three O and one C)", "HSE06": 4.94, "HISS": 5.26, "r²SCAN": 5.19}], "agreement": {"margin": 0.05, "all methods": {"on_each_member's_sign": {"agree": 4, "disagree": 0}, "on_each_pair's_order": {"agree": 6, "disagree": 0}}, "HISS against HSE06": {"on_each_member's_sign": {"agree": 4, "disagree": 0}, "on_each_pair's_order": {"agree": 6, "disagree": 0}, "mean_difference": 0.415, "mean_absolute_difference_as_percent_of_the_mean_size": 6.4, "mean_absolute_difference_in_changes_between_members_as_percent_of_their_mean_size": 8.6}, "r²SCAN against HSE06": {"on_each_member's_sign": {"agree": 4, "disagree": 0}, "on_each_pair's_order": {"agree": 6, "disagree": 0}, "mean_difference": 0.27, "mean_absolute_difference_as_percent_of_the_mean_size": 4.1, "mean_absolute_difference_in_changes_between_members_as_percent_of_their_mean_size": 1.8}}}, {"quantity": "the formation energy of charge −1, in eV, with atoms exchanged with their elements and the Fermi level at the valence edge of 4H-SiC", "methods_and_checks": ["Plane-wave PAW DFT, with waves that fade out about a cutoff of 510 eV and end at 561, the one k-point (¼, ¼, ¼) and 0.01 eV of Gaussian smearing. The meta-GGA r²SCAN and the screened hybrid HSE06 each relaxed all the atoms, at a fixed lattice. Each cell is a periodic stack of 200 to 350 atoms or so, and a charge's images are corrected for in a model of layered dielectrics. Each charge has the lowest form that a search found near that site with the charge kept at the defect. Where a level lies outside the stack's gap, one of its charges is only metastable, and may lie several eV over a form that gives its carrier to the bands. A layer's band edges are calculated apart, in the same functional on a k-mesh, and lined up by the potential at its inner atoms. They are the bulk material's, and lack a thin layer's confinement, though a monolayer's are those of the lone sheet. A crystal's have r²SCAN's shift from spin–orbit coupling, which nothing else has, and a glass's lie in the tails of its bands. Against 10 measured levels of dangling bonds at Si and SiC under SiO₂, HSE06 was 0.58 eV off on average (28% of the gap). That failed our check, as it did no better between like cases than predicting no change. On Si its +1/0 levels were on average 0.31 eV too low (28%), and its 0/−1 levels 0.13 eV too high (12%). On SiC those of a C adatom over a second-layer C, which may not be the measured centre, were 2.01 eV too high (62%). On the hollow site, which was tried afterwards, its +1/0 level was 0.43 eV too low (13%), and its 0/−1 level 0.92 eV too high (28%). Against 46 measured levels of main-group defects in bulk crystals, placed in the middle of such stacks' channels, HSE06 gave a value for 43, and was 0.13 eV off on average (7% of the gap). That missed our marks, but beat predicting no change between like cases. Against 24 measured levels of transition metals placed likewise, HSE06 was 0.18 eV off on average (13% of the gap). That passed our check. Against 9 measured levels in insulators, which are less surely assigned, HSE06 gave a value for 7, and was 0.54 eV off on average (8% of the insulator's calculated gap), mostly too low. That missed our marks, but beat predicting no change between like cases. Against 36 measured valence offsets at insulators, HSE06 was 0.73 eV off on average (36% of their size), mostly too low. That missed our marks, but beat predicting no change between like cases. HSE06's isotropic hyperfine couplings were a median of 22% from 9 measured ones. That missed our marks, but beat predicting no change between like cases."], "members": [{"member": "5.2 Å into the amorphous SiO₂ from interface 2, the C face, (000-1), of 4H-SiC under SiO₂ (at Si202, which was bonded to four O)", "HSE06": 13.03, "HISS": 14.09, "r²SCAN": 12.49}, {"member": "2.3 Å into the amorphous SiO₂ from interface 2, the C face, (000-1), of 4H-SiC under SiO₂ (at Si210, which was bonded to four O)", "note": "In HSE06 these atoms have left their sites in the clean stack, by up to 1.7 Å: in charge 0, Si197; in charge −1 and −2, C283 and O252. The energies and levels of such a charge include that rearrangement. In HSE06's charge −1 and −2 one of the interface's own C–O bonds has broken (C6–O258), which takes up to two electrons. A level that breaks it may be the stack's own, and not the defect's. A cell of twice the area moves HSE06's energy of charge −1 by +0.30 eV and −2 by +0.30 eV, so the values aren't converged to better than that.", "HSE06": 10.26, "HISS": 10.96, "r²SCAN": 9.85}, {"member": "1.3 Å into the amorphous SiO₂ from interface 2, the C face, (000-1), of 4H-SiC under SiO₂ (at Si214, which was bonded to four O)", "note": "In HSE06 these atoms have left their sites in the clean stack, by up to 2.3 Å: in charge −2, O256. The energies and levels of such a charge include that rearrangement. In HSE06's charge −1 and −2 one of the interface's own C–O bonds has broken (C3–O256), which takes up to two electrons. A level that breaks it may be the stack's own, and not the defect's.", "HSE06": 8.94, "HISS": 9.67, "r²SCAN": 8.46}, {"member": "0.9 Å into the amorphous SiO₂ from interface 2, the C face, (000-1), of 4H-SiC under SiO₂ (at Si206, which was bonded to three O and one C)", "HSE06": 10.05, "HISS": 10.84, "r²SCAN": 9.67}], "agreement": {"margin": 0.05, "all methods": {"on_each_member's_sign": {"agree": 4, "disagree": 0}, "on_each_pair's_order": {"agree": 6, "disagree": 0}}, "HISS against HSE06": {"on_each_member's_sign": {"agree": 4, "disagree": 0}, "on_each_pair's_order": {"agree": 6, "disagree": 0}, "mean_difference": 0.82, "mean_absolute_difference_as_percent_of_the_mean_size": 7.8, "mean_absolute_difference_in_changes_between_members_as_percent_of_their_mean_size": 9.1}, "r²SCAN against HSE06": {"on_each_member's_sign": {"agree": 4, "disagree": 0}, "on_each_pair's_order": {"agree": 6, "disagree": 0}, "mean_difference": -0.452, "mean_absolute_difference_as_percent_of_the_mean_size": 4.3, "mean_absolute_difference_in_changes_between_members_as_percent_of_their_mean_size": 4.4}}}, {"quantity": "the formation energy of charge −2, in eV, with atoms exchanged with their elements and the Fermi level at the valence edge of 4H-SiC", "methods_and_checks": ["Plane-wave PAW DFT, with waves that fade out about a cutoff of 510 eV and end at 561, the one k-point (¼, ¼, ¼) and 0.01 eV of Gaussian smearing. The meta-GGA r²SCAN and the screened hybrid HSE06 each relaxed all the atoms, at a fixed lattice. Each cell is a periodic stack of 200 to 350 atoms or so, and a charge's images are corrected for in a model of layered dielectrics. Each charge has the lowest form that a search found near that site with the charge kept at the defect. Where a level lies outside the stack's gap, one of its charges is only metastable, and may lie several eV over a form that gives its carrier to the bands. A layer's band edges are calculated apart, in the same functional on a k-mesh, and lined up by the potential at its inner atoms. They are the bulk material's, and lack a thin layer's confinement, though a monolayer's are those of the lone sheet. A crystal's have r²SCAN's shift from spin–orbit coupling, which nothing else has, and a glass's lie in the tails of its bands. Against 10 measured levels of dangling bonds at Si and SiC under SiO₂, HSE06 was 0.58 eV off on average (28% of the gap). That failed our check, as it did no better between like cases than predicting no change. On Si its +1/0 levels were on average 0.31 eV too low (28%), and its 0/−1 levels 0.13 eV too high (12%). On SiC those of a C adatom over a second-layer C, which may not be the measured centre, were 2.01 eV too high (62%). On the hollow site, which was tried afterwards, its +1/0 level was 0.43 eV too low (13%), and its 0/−1 level 0.92 eV too high (28%). Against 46 measured levels of main-group defects in bulk crystals, placed in the middle of such stacks' channels, HSE06 gave a value for 43, and was 0.13 eV off on average (7% of the gap). That missed our marks, but beat predicting no change between like cases. Against 24 measured levels of transition metals placed likewise, HSE06 was 0.18 eV off on average (13% of the gap). That passed our check. Against 9 measured levels in insulators, which are less surely assigned, HSE06 gave a value for 7, and was 0.54 eV off on average (8% of the insulator's calculated gap), mostly too low. That missed our marks, but beat predicting no change between like cases. Against 36 measured valence offsets at insulators, HSE06 was 0.73 eV off on average (36% of their size), mostly too low. That missed our marks, but beat predicting no change between like cases. HSE06's isotropic hyperfine couplings were a median of 22% from 9 measured ones. That missed our marks, but beat predicting no change between like cases."], "members": [{"member": "5.2 Å into the amorphous SiO₂ from interface 2, the C face, (000-1), of 4H-SiC under SiO₂ (at Si202, which was bonded to four O)", "HSE06": 16.06, "HISS": 17.44, "r²SCAN": 14.94}, {"member": "2.3 Å into the amorphous SiO₂ from interface 2, the C face, (000-1), of 4H-SiC under SiO₂ (at Si210, which was bonded to four O)", "note": "In HSE06 these atoms have left their sites in the clean stack, by up to 1.7 Å: in charge 0, Si197; in charge −1 and −2, C283 and O252. The energies and levels of such a charge include that rearrangement. In HSE06's charge −1 and −2 one of the interface's own C–O bonds has broken (C6–O258), which takes up to two electrons. A level that breaks it may be the stack's own, and not the defect's. A cell of twice the area moves HSE06's energy of charge −1 by +0.30 eV and −2 by +0.30 eV, so the values aren't converged to better than that.", "HSE06": 12.74, "HISS": 13.9, "r²SCAN": 11.98}, {"member": "1.3 Å into the amorphous SiO₂ from interface 2, the C face, (000-1), of 4H-SiC under SiO₂ (at Si214, which was bonded to four O)", "note": "In HSE06 these atoms have left their sites in the clean stack, by up to 2.3 Å: in charge −2, O256. The energies and levels of such a charge include that rearrangement. In HSE06's charge −1 and −2 one of the interface's own C–O bonds has broken (C3–O256), which takes up to two electrons. A level that breaks it may be the stack's own, and not the defect's.", "HSE06": 11.35, "HISS": 12.49, "r²SCAN": 10.48}, {"member": "0.9 Å into the amorphous SiO₂ from interface 2, the C face, (000-1), of 4H-SiC under SiO₂ (at Si206, which was bonded to three O and one C)", "HSE06": 13.89, "HISS": 15.16, "r²SCAN": 13.09}], "agreement": {"margin": 0.05, "all methods": {"on_each_member's_sign": {"agree": 4, "disagree": 0}, "on_each_pair's_order": {"agree": 6, "disagree": 0}}, "HISS against HSE06": {"on_each_member's_sign": {"agree": 4, "disagree": 0}, "on_each_pair's_order": {"agree": 6, "disagree": 0}, "mean_difference": 1.24, "mean_absolute_difference_as_percent_of_the_mean_size": 9.2, "mean_absolute_difference_in_changes_between_members_as_percent_of_their_mean_size": 5.4}, "r²SCAN against HSE06": {"on_each_member's_sign": {"agree": 4, "disagree": 0}, "on_each_pair's_order": {"agree": 6, "disagree": 0}, "mean_difference": -0.887, "mean_absolute_difference_as_percent_of_the_mean_size": 6.6, "mean_absolute_difference_in_changes_between_members_as_percent_of_their_mean_size": 7.5}}}]}